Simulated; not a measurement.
{"formula": "Ba7Sr2Ag2", "space_group": "Cm", "property": "a calculation that gave no result", "of": {"calculation": "the analysis of the shells"}, "method": {"name": "the analysis of the shells, for the crystal as relaxed in r²SCAN", "program": "dft"}, "caution": "The crystal's structure or ground state is in some doubt; see the notes after the results.", "structure": {"cell": {"a": 24.793, "b": 4.43, "c": 12.212, "beta": 115.8}, "sites": [["Ba", "2a", 0, 0, 0], ["Ba", "2a", 0.0119, 0, 0.6553], ["Ba", "2a", 0.179, 0, 0.0313], ["Ba", "2a", 0.3406, 0, 0.6386], ["Ba", "2a", 0.4942, 0, 0.3298], ["Ba", "2a", 0.6625, 0, 0.3451], ["Ba", "2a", 0.6856, 0, 0.7125], ["Sr", "2a", 0.3419, 0, 0.0046], ["Sr", "2a", 0.8348, 0, 0.3121], ["Ag", "2a", 0.1049, 0, 0.4887], ["Ag", "2a", 0.5695, 0, 0.8831]], "relaxed_in": "r²SCAN", "starting_structure": "a calculated one from the Alexandria database"}, "ground_state": {"method": "r²SCAN", "program": "dft", "energy_above_hull_meV_per_atom": 29, "magnetic_order": "antiferromagnetic", "kind_of_order_is_decided_in_this_method": false}, "notes_on_the_results": {"notes": ["The DFT code has no result, since this run didn't finish.", "The remaining notes are on the crystal's structure and ground state.", "The crystal's relaxation began in space group Imm2 with 11 atoms in the primitive cell, and didn't keep that symmetry.", "The magnetic order is undecided, since the lowest states are too close to rank with confidence. DFT often gives a metal weak moments that the real one lacks, so this one's may not be real.", "Against the structure on which the magnetic orders were first compared, the lowest one's relaxation strains the crystal by up to 3.3% and shifts atoms by up to 0.43 Å.", "Relaxed from the crystal's structure, a start with parallel spins ends as low or lower, so the magnetic order is in doubt."]}, "run_times": {"this_calculation": ["r²SCAN single point with density of states, with its SCF unconverged, 2 runs (22 atoms, 8×8×8 k-mesh, 15×15×15 k-mesh for the density of states, spin-polarised): 3.0 to 7.1 h each on 32 vCPUs (AMD EPYC).", "r²SCAN single point with density of states, out of memory (22 atoms, 8×8×8 k-mesh, 15×15×15 k-mesh for the density of states, spin-polarised): 6 s on 32 vCPUs (AMD EPYC).", "Together these used 326 vCPU-hours."]}}